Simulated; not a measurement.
{"formula": "Zr3Bi2Sb", "space_group": "Cmcm", "property": "electric field gradients and quadrupole couplings", "method": {"name": "r²SCAN+rVV10", "program": "dft", "known_error": "In our tests on 74 crystals, 83 quadrupole couplings of various elements lay typically 10% from the measured ones, and within 25% four times in five, though small ones can be far off."}, "notes": ["The gradients are for atoms at rest. Vzz is the tensor's principal value of largest size. A coupling is the size of eQVzz/h, for the isotope's tabulated quadrupole moment Q (Stone, IAEA, INDC(NDS)-0833, 2021, and for Bi arXiv:2503.19488). A site's number counts its element's sites in the structure's order. The gradients are calculated with harder PAW data than usual, which can change the gradients at elements other than Bi by about a tenth.", "Spin–orbit coupling is left out, which can move the gradients at and beside Bi and Sb. In our tests it moved some heavy elements' by next to nothing, and Bi's in Bi₂Se₃ by over half."], "caution": "Some of these results are doubtful; see the notes after them.", "structure": {"cell": {"a": 3.812, "b": 10.695, "c": 14.404}, "sites": [["Zr", "4c", 0, 0.1168, 0.25], ["Zr", "8f", 0, 0.4273, 0.1117], ["Bi", "8f", 0, 0.1419, 0.0498], ["Sb", "4c", 0, 0.8294, 0.25]], "relaxed_in": "r²SCAN+rVV10", "starting_structure": "a calculated one, made by putting other elements into a structure from the Materials Project or the Crystallography Open Database and relaxing it with the learned potential PET-OMat"}, "values": {"sites": {"Zr1": {"Vzz_1e21_V_per_m2": -1.04, "asymmetry": 0.35, "isotope": "91Zr", "quadrupole_coupling_size_MHz": 4.41, "highest_NQR_line_MHz": 1.29}, "Zr2": {"Vzz_1e21_V_per_m2": -2.5, "asymmetry": 0.54, "isotope": "91Zr", "quadrupole_coupling_size_MHz": 10.6, "highest_NQR_line_MHz": 3.04}, "Bi": {"Vzz_1e21_V_per_m2": -35.6, "asymmetry": 0.21, "Vzz_axis": "at 19° to its shortest bond (to Zr)", "isotope": "209Bi", "quadrupole_coupling_size_MHz": 363, "highest_NQR_line_MHz": 60.3}, "Sb": {"Vzz_1e21_V_per_m2": -1.68, "asymmetry": 0.42, "isotope": "121Sb", "quadrupole_coupling_size_MHz": 22.1, "highest_NQR_line_MHz": 6.43}}}, "ground_state": {"method": "r²SCAN+rVV10", "program": "dft", "energy_above_hull_meV_per_atom": 0, "magnetic_order": "none"}, "notes_on_the_results": {"notes": ["By Löwdin's projections, Bi's p orbital along the axis of Vzz holds 1.26 electrons, and the two across it 1.13 each on average. These counts move charge from anions to cations, so they compare only between sites with like neighbours, and to about 0.03 electron. In our tests an imbalance of under 0.2 electron followed the gradient poorly.", "At Zr1, Zr2 and Sb, a coarser mesh of k-points may change the gradient by up to a quarter, or by 0.04 × 10²¹ V/m² where it is small."]}, "run_times": {"this_property": ["r²SCAN+rVV10 single point with electric field gradients, 2 runs (12 atoms, 800 eV cutoff): 37 s (300 k-points) and 51 s (648 k-points) on 16 vCPUs (AMD EPYC).", "r²SCAN+rVV10 single point (12 atoms, 300 k-points): 18 s on 16 vCPUs (AMD EPYC).", "Together these used 28 vCPU-minutes."]}}